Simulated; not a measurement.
{"property": "core-level binding energies and their shifts (XPS)", "surface": "amorphous HfO₂ with 6.7 F per nm²", "species": "PH3 (phosphine), adsorbed whole. Its P is bonded to 1 Hf of the surface. Within the slab 1 Hf–F bond opened.", "structure_from": "r²SCAN+rVV10 in our DFT code relaxed it, after a search with a learned potential. It's the lowest structure found in which the adsorbate stays whole, and its reactions, which may lead lower, weren't searched for. In that functional it lies at -0.87 eV from the clean slab and the free adsorbate.", "series": ["Core levels after adsorption of the hydrides of Si, P, S and Cl on amorphous HfO₂ with 6.7 F per nm², changing the element", "Core levels after adsorption of the hydrides of group 15 on amorphous HfO₂ with 6.7 F per nm², changing the element", "Core levels after adsorption of PH3 on amorphous HfO₂, changing how the surface is ended"], "slab": "The slab was cut from a glass that the learned potential PET-MAD-S 1.6 quenched from the melt, and that r²SCAN+rVV10 relaxed to zero stress. Its lower part is held, and carries three split water molecules. That potential placed the water, and annealed the slab, and r²SCAN+rVV10 then chose among several forms. The top's F atoms took the places of the hydroxyls from four split water molecules. Here its cell has 55 O, 28 Hf, 8 F, 9 H and P in all, on 1.19 nm², which makes 0.84 of the added species per nm². This is one patch of 1.2 nm² of one glass, whose sites differ from each other and from other patches'. The clean face is metastable, as a rearranged form of a slab of 97 atoms lies about 0.3 eV lower in r²SCAN+rVV10.", "definition": "A binding energy is the energy that takes one electron out of that atom's core shell, with the other electrons relaxed and the nuclei held, as in the main line of an X-ray photoelectron spectrum (XPS). It counts from the clean face's vacuum level, with the substrate's own lines held where they are on the clean face, as spectra are aligned in practice. A measured spectrum counts from the sample's Fermi level, and so lies several eV lower, so it's the distances between the lines here, the substrate's included, that compare with one. A shift is this line less the other, so that a positive one is a higher binding energy. Its initial-state part is the change in the depth of the shell's Kohn–Sham level without a hole, and its final-state part is the rest, which is negative where the hole is better screened. Satellites, multiplets and vibrations are left out.", "method": "Plane-wave PAW DFT in VASP 6.6.1, in r²SCAN, HSE06 and PBEsol, all on that one structure, with a cutoff of 450 eV, real-space projectors, Gaussian smearing of 0.05 eV, the Γ point, and the Coulomb kernel cut off across the vacuum. The PAW files are O, Hf_sv_GW, F, H and P_GW. Each energy is the difference of two self-consistent total energies, with and without the hole (ΔSCF). The hole is spherical and has no spin, and the rest of the core is frozen. The runs have no spin. The electron leaves the slab. Our own classical correction turns the thin slab, with a hole in every cell, into a thick solid with one hole. It treats the hole as a charge in a layered dielectric (after Komsa and Pasquarello, Phys. Rev. Lett. 110, 095505, 2013), whose permittivity is the slab's own answer to a field in r²SCAN. With a hole the bands' fillings are held, with few or no empty bands, so VASP's warnings of too few bands and of their order are expected. The energy is minimised until a step gains under 3 meV, or for at most 16 steps (twice, if those still gain over 30), in PBEsol from the ground state's orbitals, and then in each other functional from the last one's. That aims at the state which grows out of the ground state, though where the hole pulls an empty level down, electrons can drift into it. Charges are Bader's, from critic2, and count the hole's own. They're only a rough guide to a shift, since a hole makes its atom's basin swell, and the border between two atoms of one element moves easily. So a species' gain of Bader electrons overstates what the hole draws from the slab, most of all where its atom is bonded to the surface. A bond here is a distance within about 0.4 Å of the sum of two covalent radii.", "scale": "The calculation gives only differences, so each functional is made to match one measured line of each element, which no shift depends on: P 2p3/2 at 137.04 eV in PH3 gas (our estimate from the 136.87 eV of Perry et al., 1974, on a later calibration); Hf 4f7/2 at 14.2 eV from the Fermi level in hafnium (as given by the X-Ray Data Booklet), with HSE06 made to match r²SCAN on HfCl4 gas instead; F 1s at 694.31 eV in HF gas (as given by Beach, 1985); O 1s at 539.9 eV in H2O gas (as given by Ozaki et al., 2016). ", "known_errors": "Our lab check was on OH, water and small molecules on oxides, half of them on TiO₂. r²SCAN missed 14 measured shifts between two lines of one element in one sample by 0.30 eV on average, or 11% of their mean size (HSE06 by 0.31 eV and PBEsol by 0.29 eV), and by 1.1 at most, and had the right sign in 14 of the 14 of 0.2 eV or more. It missed 4 distances between lines of unlike elements by 0.34 eV on average, or 0.16% (HSE06 by 0.26 eV and PBEsol by 0.53 eV), and by 0.5 at most. That met our own marks. It had no case like this one, with such a species on this sort of substrate, so these values' errors may be larger. A transition metal's own line in a compound is less sure: r²SCAN missed 6 measured shifts of Ti, Cr, Fe and Co between gases by 0.45 eV on average, or 18% (HSE06 by 0.30 eV). The scale of Hf is set in a metallic crystal, and carries over to other materials less well. On such scales r²SCAN's binding energies of gases were off from measurements by -0.1 to +0.1 eV for Sn, -1.2 to -0.3 eV for Ti, -1.1 to -0.3 eV for Cr, +0.3 to +0.4 eV for Fe and +0.2 to +0.9 eV for Co (at most 0.3%), and no other element was tested. A distance between such a line and another element's has that error too, and shifts between like compounds should be surer. On the molecules by which we chose the PAW files, r²SCAN's shifts differed on average from those of all-electron PySCF, whose whole core relaxes, by 0.25 eV for P (7%; 6 molecules; 0.10 eV in the final-state part alone), 0.04 eV for Hf (2%; 3 molecules; 0.25 eV in the final-state part alone), 0.03 eV for F (3%; 8 molecules; 0.01 eV in the final-state part alone) and 0.03 eV for O (2%; 8 molecules; 0.05 eV in the final-state part alone). In tests on a few insulators and semiconductors, a line moved by 0.03 eV on average and 0.16 at most with the holes twice as far apart, at the same coverage (21 holes, in PBEsol); by 0.03 eV on average and 0.10 at most with a thicker slab (9 holes, in PBEsol); by 0.01 eV on average and 0.08 at most with a finer k-mesh (15 holes, in PBEsol); by 0.03 eV on average and 0.13 at most with a cutoff of 600 eV and exact projectors (9 holes, in r²SCAN). Between our thin slabs of one compound, the distance of the substrate's own lines from each other varies by up to about 0.4 eV (0.7 in SrTiO₃). No shift of a surface species from a free molecule was checked against measurements, and such a one also has the error of the face's vacuum level. The lines are for this coverage, and include the field of the species in the other cells. In three PBEsol tests outside metals, a quarter of the coverage moved a line by 0.14 to 0.37 eV, or 14 to 27% of the species' change to the vacuum level. A line also depends on its structure: bonds 0.02 Å shorter moved one molecule's Hf 4f by 0.22 eV.", "substrate": {"about": "Its own lines are of a hole on one atom near the clean slab's middle, which is only 7 Å under its outermost atoms, moved by their initial-state shifts to the mean of that element's atoms there.", "binding_energy_eV": {"Hf 4f7/2": {"r²SCAN": 21.88, "HSE06": 21.89, "PBEsol": 21.55}, "O 1s": {"r²SCAN": 535.63, "HSE06": 535.63, "PBEsol": 535.78}}, "standard_deviation_of_those_atoms'_levels_in_r²SCAN_eV": {"Hf": 0.26, "O": 0.31}, "electronic_permittivity_in_the_slab's_middle_in_r²SCAN": 4.3, "change_of_the_vacuum_level_from_the_clean_face's_in_r²SCAN_eV": -0.57}, "lines": [{"line": "P 2p3/2", "atom": "P1", "which_is": "P in PH3, bonded to 3 H, and to Hf of the surface", "atoms_like_it_with_itself": 1, "bond_lengths_ang": {"H": [1.41, 1.41, 1.41], "surface Hf": [2.83]}, "height_over_the_clean_face's_outermost_heavy_atom_ang": 0.0, "binding_energy_eV": {"r²SCAN": 137.28, "HSE06": 137.34, "PBEsol": 137.2}, "shifts": [{"from": "free PH3's P bonded to 3 H", "eV": {"r²SCAN": 0.24, "HSE06": 0.3, "PBEsol": 0.16}, "initial-state_part_in_r²SCAN_eV": 1.59, "final-state_part_in_r²SCAN_eV": -1.35}], "in_r²SCAN": {"bader_charge_without_and_with_the_hole_e": [1.49, 0.35], "species'_gain_of_bader_electrons_with_the_hole": 0.16, "correction_for_the_hole's_images_already_included_eV": 2.95}}, {"line": "Hf 4f7/2", "atom": "Hf2", "which_is": "surface Hf bonded to 3 O and 3 F, and to P of the species", "atoms_like_it_with_itself": 1, "bond_lengths_ang": {"O": [1.96, 2.02, 2.03], "F": [2.21, 2.22, 2.26], "species P": [2.83]}, "height_over_the_clean_face's_outermost_heavy_atom_ang": -2.7, "binding_energy_eV": {"r²SCAN": 22.47, "HSE06": 22.49, "PBEsol": 22.11}, "shifts": [{"from": "the substrate's own line", "eV": {"r²SCAN": 0.59, "HSE06": 0.61, "PBEsol": 0.56}, "initial-state_part_in_r²SCAN_eV": 0.47, "final-state_part_in_r²SCAN_eV": 0.12}], "in_r²SCAN": {"bader_charge_without_and_with_the_hole_e": [2.63, 2.76], "correction_for_the_hole's_images_already_included_eV": 2.46}}, {"line": "F 1s", "atom": "F3", "which_is": "surface F bonded to Hf", "atoms_like_it_with_itself": 1, "bond_lengths_ang": {"Hf": [1.96]}, "height_over_the_clean_face's_outermost_heavy_atom_ang": -1.7, "binding_energy_eV": {"r²SCAN": 690.37, "HSE06": 690.32, "PBEsol": 690.34}, "in_r²SCAN": {"bader_charge_without_and_with_the_hole_e": [-0.75, 0.01], "correction_for_the_hole's_images_already_included_eV": 2.57}}], "agreement_of_the_functionals": {"shifts_whose_sign_they_agree_on": 2, "shifts_whose_sign_they_disagree_on": 0, "their_mean_span": "0.09 eV, or 22% of the shifts' mean size"}, "clean_face's_top_atoms'_binding_energies_in_r²SCAN_eV": ["F bonded to 2 Hf, 1.6 Å deep: 691.22", "Hf bonded to 5 O and F, 3.2 Å deep: 22.53", "F bonded to Hf, 0.0 Å deep: 690.53", "Hf bonded to 6 O and F, 3.5 Å deep: 22.35", "Hf bonded to 5 F and O, 1.8 Å deep: 23.44", "Hf bonded to 3 O and 4 F, 2.7 Å deep: 22.87", "Hf bonded to 4 O and 2 F, 3.4 Å deep: 22.77"], "structure": {"about": "In Å, with z along the outward normal. The atoms with lines are numbered, and the rest of the species and the slab's nearest atoms follow.", "cell_ang": [[11.045, 0.0, 0.0], [-0.301, 10.819, 0.0], [0.0, 0.0, 24.0]], "atoms": ["P1 0.00 0.00 0.00", "Hf2 -0.70 0.28 -2.73", "F3 1.75 -1.51 -1.70", "H -0.80 0.69 0.93", "H 0.01 -1.27 0.59", "H 1.26 0.46 0.43", "O -1.52 1.39 -4.11", "Hf 2.57 -1.20 -3.45", "O 1.14 0.46 -3.52", "O -0.84 -1.25 -4.06", "F -1.99 -1.36 -2.00", "F -0.07 2.27 -1.99", "F -2.45 1.34 -1.77", "O 2.91 -3.52 -3.75", "O -3.75 -0.18 -3.62", "O 4.58 -1.68 -3.30", "Hf -3.39 1.95 -3.52", "Hf -2.76 -2.08 -3.88", "F -1.04 3.92 -0.04", "O 1.69 -1.76 -5.12", "Hf -0.14 -1.08 -5.99"]}, "run_times": ["the ground state of a slab in VASP, in PBEsol and then r²SCAN and then HSE06, with its answer to a field (101 atoms): 2,184 s on 16 vCPUs (Intel Xeon).", "a core hole of a slab in VASP, in PBEsol and then r²SCAN and then HSE06, 3 runs (101 atoms): 958 to 1,263 s each on 16 vCPUs (AMD EPYC, Intel Xeon)."]}